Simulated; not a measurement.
{"formula": "Cu2MgSiTe4", "space_group": "I-42m", "property": "electric field gradients and quadrupole couplings", "method": {"name": "r²SCAN+rVV10", "program": "dft", "known_error": "In our tests on 74 crystals, 83 quadrupole couplings of various elements lay typically 10% from the measured ones, and within 25% four times in five, though small ones can be far off."}, "notes": ["The gradients are for atoms at rest. Vzz is the tensor's principal value of largest size. A coupling is the size of eQVzz/h, for the isotope's tabulated quadrupole moment Q (Stone, IAEA, INDC(NDS)-0833, 2021).", "Spin–orbit coupling is left out, which can move the gradients at and beside Te. In our tests it moved some heavy elements' by next to nothing, and Bi's in Bi₂Se₃ by over half.", "The remaining notes are on the crystal's structure and ground state.", "r²SCAN+rVV10 puts Cu's and Ag's filled d levels too high, so such a compound's gap is typically 0.6 to 1.1 eV too narrow, and can close.", "With spin–orbit coupling a gap in r²SCAN+rVV10 is usually too narrow, so it needn't be nearer the real one than the gap without."], "values": {"sites": {"Cu": {"Vzz_1e21_V_per_m2": -0.41, "asymmetry": 0.0, "Vzz_axis": "along c", "isotope": "63Cu", "quadrupole_coupling_size_MHz": 2.17, "highest_NQR_line_MHz": 1.08}, "Mg": {"Vzz_1e21_V_per_m2": 0.65, "asymmetry": 0.0, "isotope": "25Mg", "quadrupole_coupling_size_MHz": 3.11, "highest_NQR_line_MHz": 0.934}, "Si": {"Vzz_1e21_V_per_m2": 0.045, "asymmetry": 0.0}, "Te": {"Vzz_1e21_V_per_m2": 42.4, "asymmetry": 0.02}}}, "structure": {"cell": {"a": 6.11, "c": 11.741}, "sites": [["Cu", "4d", 0, 0.5, 0.25], ["Mg", "2a", 0, 0, 0], ["Si", "2b", 0, 0, 0.5], ["Te", "8i", 0.232, 0.232, 0.3667]], "relaxed_in": "r²SCAN+rVV10", "starting_structure": "a calculated one, made by putting other elements into a structure from the Materials Project or the Crystallography Open Database and relaxing it with the learned potential PET-OMat"}, "ground_state": {"method": "r²SCAN+rVV10", "program": "dft", "energy_above_hull_meV_per_atom": 25, "magnetic_order": "none"}, "notes_on_the_results": {"notes": ["By Löwdin's projections, Cu's d orbitals hold 9.85 electrons, and dxy + dx²−y² − (dxz + dyz)/2 − dz² is −0.02, with z along the axis of Vzz. These counts move charge from anions to cations, so they compare only between sites with like neighbours, and to about 0.03 electron. A positive imbalance makes Vzz more positive, but uneven p orbitals, which aren't counted, often outweigh it."]}, "run_times": {"this_property": ["r²SCAN+rVV10 single point with electric field gradients (8 atoms, 200 k-points): 23 s on 4 vCPUs (Intel Xeon).", "r²SCAN+rVV10 single point (8 atoms, 200 k-points): 30 s on 4 vCPUs (Intel Xeon).", "Together these used 3.5 vCPU-minutes."]}}